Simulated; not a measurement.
{"formula": "CaAg", "space_group": "Pnma", "property": "optical response and colour of a metal", "method": {"name": "r²SCAN", "program": "dft", "known_error": "In our tests on 21 metals, its reflectance near 633 nm missed the measured one by 4 percentage points in the median, but by 19 to 28 in copper, TiN and AuAl₂, and in an earlier test by 38 in VN."}, "notes": ["The spectrum is that of independent particles, without local fields or spin–orbit coupling. The free electrons' damping isn't calculated, but taken as 0.1 eV. The transitions between bands are smeared by 0.1 eV, and their lifetimes, which would smooth peaks and dips, are left out.", "A reflectance is a flat surface's at normal incidence, and the colour is that of its mirror reflection in daylight. They and ε are means over polarisations. The film is free-standing and has that mean ε, and the sunlight is AM1.5G. The sphere is far smaller than the wavelength, and a value for a range is a mean over photon energy.", "r²SCAN puts the filled d bands of Ag too high, so any transitions from them begin too low, in a true metal by some tenths of an eV.", "The lowest plasmon is taken as the first energy at which ε₁ rises through zero with an ε₂ under 2, or under 5 if that zero is sharp. The strongest peak of energy loss can lie far higher. Over 8 eV ε₁ often grazes zero, so the plasmon can be many eV wide, and another zero could have counted. Its energy hasn't been tested against measurement."], "values": {"unscreened_plasma_energy_of_free_electrons_eV": 4.5, "least_unscreened_plasma_energy_over_polarisations_eV": 3.81, "polarisation_of_plasmon_and_onset": "along b", "lowest_plasmon_eV": 9.71, "interband_onset_eV": null, "reflectance_percent": {"450 nm": 69, "550 nm": 71, "633 nm": 68, "650 nm": 68}, "permittivity_at_633_nm": {"ε1": -9.8, "ε2": 10}, "interband_ε2": {"0.5 eV": 66, "0.75 eV": 48, "1 eV": 31, "1.25 eV": 20, "1.5 eV": 13, "2 eV": 9.8, "3 eV": 2.8, "5 eV": 2.7}, "plasmonic_quality_−ε1/ε2_at_633_nm": 0.95, "colour_CIELAB": {"L*": 87, "a*": -1, "b*": 1, "C*": 2}, "sunlight_absorbed_by_an_opaque_piece_percent": 27, "daylight_through_a_10_nm_film_percent": 43, "width_of_hyperbolic_range_eV": 0.0, "absorption_of_a_small_sphere_in_water_um2_per_um3": {"400 to 700 nm": 42, "700 to 1350 nm": 4.9}, "mean_interband_ε2_from_800_to_2500_nm": 33}, "structure": {"cell": {"a": 7.678, "b": 4.636, "c": 6.01}, "sites": [["Ca", "4c", 0.1795, 0.25, 0.1333], ["Ag", "4c", 0.0354, 0.25, 0.6301]], "relaxed_in": "r²SCAN", "starting_structure": "a calculated one from the Alexandria database"}, "ground_state": {"method": "r²SCAN", "program": "dft", "energy_above_hull_meV_per_atom": 0, "magnetic_order": "none"}, "notes_on_the_results": {"notes": ["The free electrons' plasma energy is 4.50 eV (4.6 along a, 5.0 along b and 3.8 along c). The plasmon is given for light polarised along b, where the crystal conducts best. That polarisation's ε₁ first rises through zero at 4.30 eV, but with an ε₂ of 2.1 that is too damped to count as a plasmon. With such a loss a zero counts only if its width is under a fifth of its energy, and this one's width is 2.60 eV. The lowest zero that is sharp, or has little loss, is the plasmon at 9.71 eV. By axis, the lowest plasmons are: 4.09 eV along a, none under 8 eV (a zero at 4.30 eV is too damped) along b and 4.35 eV along c.", "Up to 8 eV, the mean ε₂ of the transitions between bands has a local peak of 3.7 at 6.4 eV. For light polarised along b, the ε₂ of the transitions between bands is already over 1 at 0.3 eV, the lowest energy that is looked at, so no onset is given. A clear window, in which it stays under 1 just above the plasmon, is looked for only where the plasmon lies under 5 eV.", "At 633 nm, by axis, ε is −9.9 + 13i along a, −11 + 7.1i along b and −8.3 + 11i along c. Depending on the polarisation, it reflects 66% along a, 75% along b and 64% along c, a contrast of 12 points by the unrounded values.", "Between 0.5 and 5 eV, a small sphere of it in water absorbs with its most prominent peak at 3.32 eV, where its cross-section for each volume is 152 μm² per μm³ and ε is −2.8 + 2.0i for the polarisation that absorbs most. The sphere's plasmon needs ε₁ near −3.5 and a small ε₂.", "From 4.10 eV to 4.35 eV, ε₁ is negative for one polarisation and positive for another, and that is the widest of several such stretches. But to count as hyperbolic it has to be larger in size than ε₂ in both, and no such range is 0.05 eV wide. Within that stretch it comes nearest at 4.23 eV, where ε is 0.42 + 1.4i along a, −0.07 + 2.1i along b and −0.38 + 1.4i along c."]}, "run_times": {"this_property": ["r²SCAN single point with independent-particle optics (8 atoms, 280 k-points, 140-point k-mesh for the optics, 139 bands, k·p interpolation between the k-points): 79 s on 4 vCPUs (AMD EPYC)."]}}